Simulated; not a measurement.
{"formula": "Rb4Mn3SnCl12", "space_group": "Im-3m", "property": "orbital make-up of the electronic states", "method": {"name": "r²SCAN+U+rVV10 (U = 1.7 eV on Mn), with Löwdin's projections of the states", "program": "our DFT code", "known_error": "In our tests on eleven compounds of Cr to Ni, VASP's U, which acts on other orbitals than our DFT code's, gave the d states 1 to 9 points more of the valence edge, in one made the lowest empty state another band's, and moved the d states' centre up by up to 0.4 eV and the anion's p down by up to 0.6 in the five where those were compared, while another choice of orbitals often changes a share by 10 to 60% of itself."}, "notes": ["Our DFT code projects the states on free atoms' orbitals, made orthogonal by Löwdin's method, and our own script averages over energy, so counts and shares are approximate.", "A shell's centre is the mean energy of the middle 80% of its filled states, over all its element's atoms, and its marks are the means around their 10% and 90% points. Its count includes its share of the bonds, so a formally empty shell has one too.", "Energies are from the valence-band top, and states are counted down to −12 eV, or −17 for Rb 4p, Sn 5s, Sn 5p and Cl 3p. A shell may have gaps between its marks, so its centre is a mean and needn't be a level. Weight in a distant band can pull a mark far out, and the centre too.", "The U lowers the filled states of the shell that it acts on and raises the empty ones, so these figures depend on its size.", "The shares of the highest filled and the lowest empty state are means over any states that are degenerate with them. Those within 0.3 eV can differ, since a flatter band nearby can outweigh that state.", "The rest of the states lies in shells that aren't named, such as most elements' outer s, or in no orbital, as between the atoms. Most metals' empty p shells aren't projected on, so their neighbours' counts and shares take in part of that weight.", "These states are calculated without spin–orbit coupling, which would split Rb 4p and Sn 5p.", "The remaining notes are on the crystal's structure and ground state.", "In our tests on five chlorides and bromides, the gap in r²SCAN with a U was up to 1.5 eV too narrow.", "With spin–orbit coupling a gap in r²SCAN+U+rVV10 is usually too narrow, so it needn't be nearer the real one than the gap without.", "r²SCAN+U+rVV10 can choose the wrong magnetic order, or give one to a crystal that really has none."], "caution": "The crystal's structure or ground state is in some doubt; see the notes after the results.", "values": {"filled_shells": {"Rb 4p": {"electrons_per_atom": 6.0, "centre_eV": -10.5, "lower_mark_eV": -10.5, "upper_mark_eV": -10.5}, "Mn 3d": {"electrons_per_atom": 5.2, "centre_eV": -3.69, "lower_mark_eV": -5.0, "upper_mark_eV": -1.7}, "Sn 5s": {"electrons_per_atom": 1.9, "centre_eV": -4.79, "lower_mark_eV": -9.2, "upper_mark_eV": -0.3}, "Sn 5p": {"electrons_per_atom": 1.4, "centre_eV": null, "lower_mark_eV": null, "upper_mark_eV": -2.7}, "Cl 3p": {"electrons_per_atom": 5.7, "centre_eV": -3.12, "lower_mark_eV": -4.9, "upper_mark_eV": -1.9}}, "shares_within_0.3_eV_of_the_valence_band_top_percent": {"Cl 3p": 52, "Sn 5s": 26, "Mn 3d": 15, "the rest": 7}, "shares_within_0.3_eV_of_the_conduction_band_bottom_percent": {"Mn 3d": 38, "Sn 5p": 34, "Cl 3p": 4, "the rest": 23}, "shares_of_the_highest_filled_state_percent": {"Cl 3p": 45, "Sn 5s": 24, "Mn 3d": 19, "the rest": 12}, "shares_of_the_lowest_empty_state_percent": {"Mn 3d": 44, "Sn 5p": 38, "Cl 3p": 2, "the rest": 15}}, "structure": {"cell": {"a": 10.307}, "sites": [["Rb", "8c", 0.25, 0.25, 0.25], ["Mn", "6b", 0, 0.5, 0.5], ["Sn", "2a", 0, 0, 0], ["Cl", "12d", 0.25, 0, 0.5], ["Cl", "12e", 0.2634, 0, 0]], "relaxed_in": "r²SCAN+U+rVV10 (U = 1.7 eV on Mn)", "starting_structure": "a calculated one from the Alexandria database"}, "ground_state": {"method": "r²SCAN+U+rVV10", "program": "our DFT code", "energy_above_hull_meV_per_atom": 28, "magnetic_order": "antiferromagnetic"}, "notes_on_the_results": {"notes": ["Part of Sn 5p lies far down, among the s bands, which pull its lower mark down to −15.7 eV, and can pull its centre too, which comes out at −6.94 eV, so neither is given as a value.", "The highest energy at which Rb 4p holds most of the states is −10.42 eV, and the next band begins 2.65 eV above that.", "The remaining notes are on the crystal's structure and ground state.", "The ground state's band edges weren't searched for again with spin–orbit coupling, so its gap with that may be too wide."]}, "run_times": {"this_property": ["Our DFT code, r²SCAN+U+rVV10 single point with density of states (40 atoms, 3×3×3 k-mesh, 6×6×6 k-mesh for the density of states, spin-polarised): 3.3 min on 16 vCPUs (Intel Xeon)."]}}